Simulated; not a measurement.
{"formula": "Ba2SmMoO6", "space_group": "P-1", "property": "relaxed structure and formation energy", "method": {"name": "r²SCAN+U (U = 2.7 eV on Mo)", "program": "our DFT code", "known_error": "On oxides and halides with a U in our tests, it missed measured formation enthalpies by 0.03 eV per atom and volumes by 1% on average. Its competing phases and elements may have used one too. Put on one zero, their energies agreed within 0.13 meV per atom in nine of ten, but about one magnetic run in fifty ended in another state."}, "notes": ["A learned potential took the relaxation's first steps, and DFT finished it. No distortion of lower symmetry was looked for, except any that an order of spins or orbitals brings, so the crystal may be unstable against one.", "The hull is built from a list of measured and predicted phases of these elements, in the same method. Most of those were relaxed by a learned potential and then loosely by DFT, which in a few left the potential's cell as it was.", "The energies of the metals with a U, and of O₂, F₂ and Cl₂, each have a shift that is fitted to measured formation enthalpies.", "A label such as O1 counts that element's sites, in the structure's order.", "The formation energy is relative to bcc Ba, rhombohedral Sm, Mo's fitted energy and O₂'s fitted energy.", "Sm is calculated as trivalent, with its 4f electrons held in the core, so their moment and levels are left out. Its PAW file is pslibrary's, regenerated with an added f projector that was set by agreement with VASP.", "Holding 4f in the core leaves false steps in formation energy from one lanthanide to the next. In our tests against measurement, and relative to La₂O₃, the sesquioxides in plain r²SCAN are bound too weakly by 0.4 eV for each Pr, 0.25 for Nd and 0.1 for Sm, and too strongly by up to 0.1 for Tb to Er and 0.2 for Tm. Gd's and Lu's, with 4f in the valence, are 0.15 and 0.2 too weak on that scale. The steps are smaller in alloys. The energy above the hull mostly cancels these steps. A frozen 4f shell overstates the lanthanides' contraction. In our r²SCAN tests against measured cells, insulators' volumes were typically 2% too large with Pr or Nd and 1 to 2% too small with Dy to Tm, against 0.5% too large with Y, La or Lu. Sm's empty 4f level may really lie below the conduction band, and narrow the gap.", "Its gap is called direct or indirect in the zone of the magnetic cell, which is twice as large as the crystal's primitive cell and folds its bands.", "The gap in r²SCAN+U may be too narrow, but a U on Mo or W can also open a gap in a crystal that is really a metal.", "r²SCAN+U can choose the wrong magnetic order, or give one to a crystal that really has none.", "A U can give moments to a compound with one d electron that really has none, as it does the metal SrVO₃, and VO₂, whose ions really pair.", "With a U, an order of the d orbitals can distort a crystal far more than it really does."], "caution": "Some of these results are doubtful; see the notes after them.", "values": {"formation_energy_eV_per_atom": -3.031, "energy_above_hull_meV_per_atom": 0, "band_gap_eV": 0.94, "gap_is_direct": false, "least_direct_gap_eV": 0.98, "density_g_per_cm3": 6.67, "volume_Å3_per_atom": 15.36, "magnetic_order_without_4f_moments": "antiferromagnetic", "kind_of_order_is_decided_in_this_method": true, "net_moment_without_4f_moments_μB_per_formula_unit": 0.0, "dimensions_of_bonding": 3, "is_polar": false, "nearest_neighbours_Å": {"Mo–O": 1.91, "Sm–O": 2.29, "Ba–O": 2.79}, "neighbours": {"Ba": "12 O at 2.79 to 3.29 Å [distorted BaO₁₂ cuboctahedron]", "Sm": "6 O (4 at 2.29 and 2 at 2.32 Å) [SmO₆ octahedron]", "Mo": "6 O (2 at 1.91 and 4 at 2.02 Å) [MoO₆ octahedron]", "O1": "1 Mo at 2.02 Å, 1 Sm at 2.29 Å and 4 Ba (2 at 2.79, 1 at 3.23 and 1 at 3.24 Å)", "O2": "1 Mo at 2.02 Å, 1 Sm at 2.29 Å and 4 Ba at 2.92 to 3.07 Å", "O3": "1 Mo at 1.91 Å, 1 Sm at 2.32 Å and 4 Ba at 2.80 to 3.29 Å"}, "shortest_distances_of_other_pairs_Å": {"Ba–Mo": 3.67, "Ba–Sm": 3.67}, "lowest_mixture_of_other_formulas": [{"formula": "Ba2MoO5", "space_group": "Pna2_1", "share_of_atoms": 0.4, "formation_energy_eV_per_atom": -2.771, "structure_is_by_analogy": true}, {"formula": "Ba3Mo2O7", "space_group": "I4/mmm", "share_of_atoms": 0.3, "formation_energy_eV_per_atom": -2.705, "structure_is_by_analogy": true}, {"formula": "BaSm2O4", "space_group": "Pnma", "share_of_atoms": 0.175, "formation_energy_eV_per_atom": -3.564, "structure_is_from": "the Materials Project"}, {"formula": "Sm2O3", "space_group": "Ia-3", "share_of_atoms": 0.125, "formation_energy_eV_per_atom": -3.818, "structure_is_from": "the Materials Project"}], "energy_above_that_mixture_meV_per_atom": -11}, "measured": ["The calculation began from the structure of COD 4002377 (Cussen et al., Chemistry of Materials 18, 2855, 2006).", "Measured on Ba2SmMoO6 (I4/mmm): volume 15.25 Å³/atom (diffraction)."], "structure": {"cell": {"a": 5.965, "b": 5.979, "c": 6.001, "alpha": 119.13, "beta": 119.22, "gamma": 91.1}, "sites": [["Ba", "2i", 0.2486, 0.746, 0.496], ["Sm", "1a", 0, 0, 0], ["Mo", "1e", 0.5, 0.5, 0], ["O", "2i", 0.23, 0.6976, 0.0008], ["O", "2i", 0.2737, 0.2768, 0.5314], ["O", "2i", 0.3019, 0.2303, 0.9835]], "relaxed_in": "r²SCAN+U (U = 2.7 eV on Mo)", "before_relaxation": {"source": "a measured one from the Crystallography Open Database", "space_group": "Fm-3m", "cell": {"a": 8.48}, "sites": [["Ba", "8c", 0.25, 0.25, 0.25], ["Sm", "4a", 0, 0, 0], ["Mo", "4b", 0.5, 0.5, 0.5], ["O", "24e", 0.2666, 0, 0]]}}, "notes_on_the_results": {"notes": ["The crystal's relaxation began in space group Fm-3m with 10 atoms in the primitive cell, and didn't keep that symmetry.", "Another structure of this formula, a measured one (COD 4002377) in space group Fm-3m, lies 8 meV per atom above the crystal.", "The relaxed crystal is itself among the listed phases, one built by analogy with a form of Ba₂GdMoO₆.", "Occupations of the d shells' natural orbitals, out of 1 for each spin, with U = 2.7 eV on Mo: Mo, majority 0.97, 0.41, 0.38, 0.33 × 2 and minority 0.39, 0.38, 0.29, 0.28, 0.23.", "The electrons with a U may settle in several states, and this is the lowest that a search found in this cell. The orbitals with a U have less symmetry than the starting structure, and the atoms were free to follow."]}, "run_times": {"relaxation_and_ground_state": ["Our DFT code, r²SCAN+U single point, 4 runs (10 atoms, 4×4×4 k-mesh, spin-polarised): 9 to 19 s each on 4 vCPUs (AMD EPYC), summing to 56 s.", "Our DFT code, r²SCAN+U search for the lowest filling of the orbitals, 4 runs (spin-polarised, light settings): from 32 s (20 atoms, 8 k-points) to 1.8 min (10 atoms, 3×3×3 k-mesh) on 4 vCPUs (AMD EPYC), summing to 4.8 min.", "Our DFT code, r²SCAN+U single point, 12 runs: from 10 s to 21 s (both of those: 10 atoms, 4×4×4 k-mesh, spin-polarised) on 4 vCPUs (AMD EPYC), summing to 3.1 min.", "Our DFT code, r²SCAN+U single point, 9 runs (spin-polarised): from 11 s to 35 s (both of those: 20 atoms, 64 k-points, light settings) on 16 vCPUs, summing to 2.5 min.", "Our DFT code, r²SCAN+U relaxation (10 atoms, 5×5×5 k-mesh, spin-polarised, 6 steps): 22 s on 4 vCPUs (AMD EPYC).", "Our DFT code, r²SCAN+U relaxation, 4 runs (spin-polarised): from 9 s (10 atoms, 5×5×5 k-mesh, 3 steps) to 1.7 min (20 atoms, 126 k-points, 11 steps) on 16 vCPUs (AMD EPYC), summing to 3.1 min.", "Our DFT code, r²SCAN+U single point with band energies, 3 runs (20 atoms, 126 k-points, spin-polarised): from 30 s (bands at 15 k-points) to 78 s (bands at 239 k-points) on 16 vCPUs (AMD EPYC), summing to 2.6 min.", "Together these used 2.8 vCPU-hours."]}}